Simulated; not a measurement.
{"property": "capture of carriers at a defect's level", "host": "Hf₀.₅Zr₀.₅O₂ in hafnia's polar orthorhombic form, with Hf and Zr in alternate (001) planes", "formula": "HfZrO4", "space_group": "Pc", "defect": "La on a site of Hf next to Y on a site of Hf", "symbol": "La_Hf–Y_Hf", "level": "(0/-1)", "series": ["Capture at the levels of La_Hf–Y_Hf in Hf₀.₅Zr₀.₅O₂ in hafnia's polar orthorhombic form, with Hf and Zr in alternate (001) planes", "Capture at the (0/-1) level of La_Hf in Hf₀.₅Zr₀.₅O₂ in hafnia's polar orthorhombic form, with Hf and Zr in alternate (001) planes, alone and with a neighbouring defect", "Capture at the (0/-1) level of Y_Hf in Hf₀.₅Zr₀.₅O₂ in hafnia's polar orthorhombic form, with Hf and Zr in alternate (001) planes, alone and with a neighbouring defect"], "method": "Every value is calculated by DFT, and not measured, in our plane-wave PAW DFT code. Each is under its method's name: the screened hybrid HSE06; DD-r²SCAN, which is r²SCAN with a share of 1/ε∞ = 0.205 of unscreened exact exchange; the middle-range hybrid HISS; or plain r²SCAN, whose gap is too narrow. The cell has 144 sites, on r²SCAN's lattice, with one mean-value k-point and smooth cutoffs centred on 510 eV (HSE06 and HISS) and 540 eV (DD-r²SCAN and r²SCAN). Each charge's start came from a search of many sites, shapes and spins in r²SCAN and HSE06, on an earlier build. HSE06 relaxed those starts. To find two states that a downhill path joins, one charge's structure is then given the other charge and relaxed. Each method relaxed both states at those spins, and followed each along the line through the minima, with closed shells kept unpolarised. Lower electronic states were searched for at both minima's structures, and not at the other points. The points take a looser SCF tolerance than the default, which moved a test's energy by under 0.2 meV. Where the carrier leaves its orbital on the defect, the difference of the two curves is extended as a straight line. Levels have Kumagai and Oba's correction (Phys. Rev. B 89, 195205), and count from that method's own band edges. The ions beyond the cell are added, as a second vibration that a point charge displaces, to the relaxation energies, Huang–Rhys factors, light, barriers and cross-sections. Cross-sections follow Alkauskas, Yan and Van de Walle (Phys. Rev. B 90, 075202), on each method's anharmonic curves. All take HSE06's electron–phonon coupling with the bands within 26 meV of the edge, uncorrected for the cell's charge, and a point charge's Sommerfeld factor at HSE06's harmonic mean mass. That analysis is by our own code. There is no spin–orbit coupling, dispersion term, vibrational entropy or narrowing of the gap by vibrations.", "lab_check": {"result": "This kind missed most of the marks that were set before it was compared with measurements. Only its levels passed. The figures are HSE06's, mostly for Si, Ge and GaN, and no gate oxide or silicon nitride was checked.", "levels": "Passed in HSE06 and DD-r²SCAN, and missed in the other two. 55 of 57 were found, and missed by 0.13 eV on average (10% of the gap), and by up to 0.67. DD-r²SCAN's missed by 0.13, HISS's by 0.18 and r²SCAN's by 0.28. Differences within a host missed by 0.14 eV, which is 90% of their mean size, though those over 0.2 eV had the right sign in 93% of pairs. The only three in oxides (Ga₂O₃ and ZnO) were all about 0.4 eV too shallow (34 to 71% of their depth). HSE06's gaps of GaN and AlN are 8% too narrow, and the other hybrids' 5 to 16% too wide. Oxides' gaps may be further off.", "relaxation_energies": "Missed. 20 were too large by 0.17 eV on average (53% of the measured mean), as an offset and not a factor, and the other hybrids' were larger still. In GaN about 0.07 eV of that comes from how the measured ones are defined. Changes within a host were good to 28%, and those over 0.1 eV had the right sign in 96% of pairs. Ten phonon energies were 37% too low, largely as they leave out the ions beyond the cell.", "light": "Missed. All 16 energies were too low, by 0.45 eV on average (17%; DD-r²SCAN's missed by 12% and HISS's by 11%) and by up to 1.3 in ZnO, though changes over 0.2 eV within a host all had the right sign. Ten widths in GaN were within 11% on average, but their order was unreliable.", "cross_sections": "Missed badly. 30 of 44 got a value. The 16 that release under three times their relaxation energy were off by a median factor of 10, and by up to 10⁵. The other 14 were off by a median factor of about 6,000, and by up to 10¹⁰ or more, nearly all too low, as were all 7 at attractive centres.", "barriers": "Missed. The cross-sections' own had a value for only 11, which missed by 0.02 eV on average, or as much as their size. Of the 16 classical barriers on the curves, 8 were under 0.1 eV, and the rest were 0.12 to 2.3 eV. So a high barrier or a small cross-section here doesn't show that the real capture is slow."}, "known_error": "A random sample, of 69 levels of 25 defects, was repeated in HSE06 in a cell about twice as large, at one k-point. In gaps over 2 eV the levels moved by 0.3% of the gap on average, the relaxation energies by 1.5% of their mean and the barriers by 5% of theirs. In narrower gaps those were 1.3%, 7% and 27%, the last mostly in a few cases. Cross-sections typically moved under twofold, but at worst by over 10⁵ (in Ge). By the later, fuller set of those repeats, about one in nine distances between the minima, and one in seven Huang–Rhys factors, moved by 10% or more. Searching 26 crossings in all coordinates changed their barriers by about 20% of their mean, and lowered 5 by over 0.1 eV. In a small cell, VASP's HSE06 repeated 172 sums of the two relaxation energies to 0.3% of their mean in the wider gaps, and to 0.5% in the narrower. In one more it ended in another electronic state, and was 55% higher. A barrier that rests on an extended curve is rough. Searching 61 defects again, with three times the random moves, found a lower state at 7 of their 183 stable charges (4%).", "definitions": "Q is the mass-weighted distance along the straight line from the higher charge's minimum (x = 0) to the lower's (x = 1). A charge's relaxation energy is its energy at the other's structure above its own minimum. Its phonon energy is from the cell's curvature along Q about that minimum, and its Huang–Rhys factor counts the phonons in its relaxation. A barrier on the curves is the least classical energy at which the two states meet, with the carrier at its band's edge. Tunnelling or a crossing off the line can make a real activation energy far lower, and a repulsive centre's field adds to it. Marcus's is (released − λ)²/4λ, for the mean relaxation energy λ, where the two are within twofold. A capture is inverted if it releases more than the final charge's relaxation energy. Light's energies are vertical ones, between the level and that band's edge. They're given where they lie in the gap and both charges keep the carrier on the defect, and don't show that it glows. A width is at half height, for a Gaussian. It takes one vibration along the line for all those in the cell, and so is narrower than they would give wherever soft and stiff ones both take part. A cross-section is for direct capture by many phonons alone, into one final structure, and is the coefficient over √(3kT/m), with the density-of-states mass. It leaves out capture through excited or hydrogen-like states, other vibrations, Auger capture and light, so a real one can be far larger. The carrier is taken to be in its band, though many oxides trap holes by themselves. A host's atom between the sites, with an empty site beside it, has sometimes just swung aside by about 1 Å, with its bonds whole. A small v is a vacancy.", "notes_with_values_in_HSE06_unless_they_name_another_method": ["In this host HSE06 traps a hole with no defect, about 0.35 eV from its band's edge. So a defect binds one only by as much as its level is deeper than that.", "Some of these results are doubtful; see the notes after them."], "band_gap_eV": {"HSE06": 5.62, "DD-r²SCAN": 6.33, "HISS": 6.49, "r²SCAN": 4.47}, "level_above_valence_band_eV": {"HSE06": 1.41, "DD-r²SCAN": 1.61, "HISS": 2.0, "r²SCAN": 0.39}, "distance_between_the_minima_u½Å": {"HSE06": 3.76, "DD-r²SCAN": 3.77, "HISS": 3.81, "r²SCAN": 4.05}, "longest_move_of_an_atom_Å": {"HSE06": 0.39, "DD-r²SCAN": 0.38, "HISS": 0.38, "r²SCAN": 0.41}, "part_of_each_relaxation_energy_from_ions_beyond_the_cell_eV": 0.29, "states": [{"charge": 0, "net_spin_μB": 0, "structure_in_HSE06": "One La lies on a 7-fold site of Hf, with 8 O at 2.30 to 2.89 Å. One Y lies 0.45 Å from a 7-fold site of Hf, with 8 O at 2.10 to 2.58 Å. Those two atoms are 3.73 Å apart. Of the host's other atoms, these have drawn together: O–O from 2.54 to 1.45 Å.", "relaxation_energy_eV": {"HSE06": 2.17, "DD-r²SCAN": 2.23, "HISS": 2.87, "r²SCAN": 1.03}, "phonon_energy_meV": {"HSE06": 64, "DD-r²SCAN": 64, "HISS": 68, "r²SCAN": 57}, "Huang_Rhys_factor": {"HSE06": 33.0, "DD-r²SCAN": 34.0, "HISS": 41.0, "r²SCAN": 17.0}}, {"charge": -1, "net_spin_μB": 1, "structure_in_HSE06": "One La lies on a 7-fold site of Hf, with 8 O at 2.29 to 2.98 Å. One Y lies on a 7-fold site of Hf, with 8 O at 2.15 to 2.94 Å. Those two atoms are 3.73 Å apart.", "relaxation_energy_eV": {"HSE06": 4.12, "DD-r²SCAN": 4.24, "HISS": 4.52, "r²SCAN": 3.81}, "phonon_energy_meV": {"HSE06": 37, "DD-r²SCAN": 37, "HISS": 38, "r²SCAN": 29}, "Huang_Rhys_factor": {"HSE06": 110.0, "DD-r²SCAN": 110.0, "HISS": 120.0, "r²SCAN": 120.0}}], "electron_capture": {"reaction": "La_Hf–Y_Hf(0) + e⁻ → La_Hf–Y_Hf(-1)", "centre": "neutral", "energy_released_eV": {"HSE06": 4.2, "DD-r²SCAN": 4.72, "HISS": 4.5, "r²SCAN": 4.08}, "barrier_rests_on_an_extended_curve_in": "DD-r²SCAN, HISS and r²SCAN", "barrier_on_the_curves_eV": {"HSE06": 0.0, "DD-r²SCAN": 0.02, "HISS": "0.0 to 0.1, by where the extension begins", "r²SCAN": 0.01}, "Marcus's_barrier_eV": {"HSE06": 0.09, "DD-r²SCAN": 0.17, "HISS": 0.04}, "emitted_light_eV": {"HSE06": 0.09, "DD-r²SCAN": 0.48, "r²SCAN": 0.27}, "no_cross_section": "No usable electron–phonon coupling was obtained."}, "hole_capture": {"reaction": "La_Hf–Y_Hf(-1) + h⁺ → La_Hf–Y_Hf(0)", "centre": "attractive", "energy_released_eV": {"HSE06": 1.41, "DD-r²SCAN": 1.61, "HISS": 2.0, "r²SCAN": 0.39}, "Marcus's_barrier_eV": {"HSE06": 0.24, "DD-r²SCAN": 0.2, "HISS": 0.2}, "absorbed_light_that_frees_the_carrier_eV": {"HSE06": 5.53, "DD-r²SCAN": 5.85, "r²SCAN": 4.2}, "doubts_on_the_cross_section": "An attractive centre often captures much faster through its hydrogen-like states.", "direct_multiphonon_cross_section_at_300_K_cm²": {"HSE06": 1.4e-17, "DD-r²SCAN": 1.7e-16, "HISS": 6.6e-17, "r²SCAN": 1.8e-20}, "its_range_among_the_hybrids_in_decades": 1.1, "in_HSE06": {"coupling_eV_per_u½Å": 0.0083, "coupling_taken_at": "La_Hf–Y_Hf(0)", "Sommerfeld_factor_at_300_K": 9.0, "coefficient_at_300_K_cm³_per_s": 1.1e-10, "cross_section_cm²": {"150 K": 9.5e-19, "450 K": 6.1e-17}, "its_activation_energy_near_300_K_eV": 0.1}}, "agreement_between_methods": {"the_level_lies": {"in the gap's lower half": "HSE06, DD-r²SCAN, HISS and r²SCAN"}, "the_lower_barrier_on_the_curves_is": {"the electron's": "HSE06, DD-r²SCAN and r²SCAN"}, "the_electron's_capture_is": {"inverted": "HSE06, DD-r²SCAN and r²SCAN", "not inverted": "HISS"}, "the_hole's_capture_is": {"not inverted": "HSE06, DD-r²SCAN, HISS and r²SCAN"}, "range_of_λ_among_the_hybrids_as_percent_of_its_mean": 17}, "atoms_in_HSE06": {"orbital_that_takes_the_carrier": "By Löwdin's projections at x = 0.5 and one k-point, which can make like atoms differ, it has 42% on O4 (mostly p) and 40% on O9 (mostly p), and 3% on the half of the atoms that is furthest from the defect.", "bonds_and_near_distances_that_change_most_Å_from_0_to_-1": ["O9–O4 1.455 → 2.126", "Zr1–O9 2.550 → 2.189", "O13–Y1 2.582 → 2.938", "La1–O4 2.507 → 2.292", "Hf1–O4 2.945 → 3.116", "Hf1–O9 2.315 → 2.196"], "columns": "atom | place at x = 0, in Å from the defect's middle | move to x = 1, in Å | moments at x = 0 and 1, in μB | Bader charges likewise", "nearest_atoms": ["La1 | 1.42 -1.20 -0.10 | 0.03 -0.06 0.00 | 0.00 0.05 | 2.20 2.19", "Y1 | -1.42 1.20 0.10 | 0.16 0.10 -0.14 | 0.00 0.00 | 2.25 2.26", "O1 | -2.62 2.47 1.28 | 0.04 -0.04 -0.04 | 0.00 0.00 | -1.38 -1.39", "O2 | -1.94 -0.55 -0.96 | -0.01 0.03 0.03 | 0.00 0.00 | -1.39 -1.39", "O3 | -0.37 0.14 1.73 | -0.04 0.04 0.00 | 0.00 0.00 | -1.39 -1.39", "O4 | 0.58 1.02 -0.91 | 0.12 -0.27 0.00 | 0.00 0.51 | -0.76 -1.03", "O5 | 0.06 -2.50 1.21 | -0.01 -0.01 0.02 | 0.00 0.00 | -1.37 -1.37", "O6 | -2.75 2.39 -1.40 | -0.01 0.00 -0.02 | 0.00 0.00 | -1.40 -1.39", "O7 | 3.37 -0.25 -0.98 | 0.05 -0.04 0.03 | 0.00 0.00 | -1.37 -1.36", "O8 | 2.20 -0.30 1.93 | -0.02 -0.02 0.02 | 0.00 0.00 | -1.34 -1.35", "O9 | 0.14 2.35 -1.29 | -0.08 0.36 -0.12 | 0.00 0.35 | -0.77 -1.17", "O10 | -0.12 -2.48 -1.48 | -0.01 -0.02 0.01 | 0.00 0.00 | -1.38 -1.38", "O11 | 2.69 -2.81 -1.44 | 0.02 -0.03 -0.01 | 0.00 0.00 | -1.38 -1.39", "O12 | 0.14 2.73 1.22 | 0.02 0.01 -0.01 | 0.00 0.00 | -1.39 -1.39", "O13 | -3.03 -0.24 1.52 | -0.07 -0.07 0.07 | 0.00 0.00 | -1.41 -1.39", "Zr1 | -1.51 3.72 -2.68 | 0.06 -0.03 0.01 | 0.00 0.02 | 2.72 2.73", "Hf1 | 1.62 3.64 -0.07 | -0.04 -0.01 -0.05 | 0.00 0.00 | 2.77 2.78", "O14 | 0.62 5.21 -0.90 | 0.05 0.12 0.07 | 0.00 0.02 | -1.39 -1.38"]}, "curves_in_HSE06": {"columns": "x | Q in u½Å | the cell's energy in eV above its own minimum, of La_Hf–Y_Hf(0) | of La_Hf–Y_Hf(-1). Brackets mark a point that the curve leaves out, as one charge's electrons are changing their state there or before it, and a dash one that wasn't obtained.", "points": ["-0.47 | -1.77 | 2.663 | –", "-0.37 | -1.40 | 1.449 | –", "-0.26 | -0.99 | 0.629 | –", "-0.18 | -0.67 | 0.264 | (4.489)", "0.00 | 0.00 | 0.000 | 3.829", "0.25 | 0.94 | 0.315 | 1.957", "0.50 | 1.88 | 0.947 | 0.746", "0.75 | 2.82 | 1.535 | 0.162", "1.00 | 3.76 | 1.883 | 0.000", "1.23 | 4.60 | (2.040) | 0.105", "1.55 | 5.82 | (2.259) | 0.547", "1.92 | 7.22 | – | 1.388", "2.27 | 8.55 | – | 2.820"]}, "host_crystal": {"primitive_cell_Å": ["0.0000 5.0511 0.0000", "-0.0077 0.0000 5.0781", "5.2654 0.0000 -0.0080"], "supercell_matrix": [[-2, 1, -1], [1, -2, -1], [-1, -2, 1]], "nearest_image_Å": 12.5, "means_over_directions_in_r²SCAN": {"optical_permittivity": 4.88, "static_permittivity": 23.6, "mean_longitudinal_optical_phonon_meV": 83}, "masses_of_one_band_and_valley_in_HSE06": {"electron": {"density_of_states": 1.8, "harmonic_mean": 1.8}, "hole": {"density_of_states": 2.5, "harmonic_mean": 1.7}}}, "notes_on_the_results": {"notes_with_values_in_HSE06_unless_they_name_another_method": ["At the other charge's structure La_Hf–Y_Hf(0) has a lower electronic state than the one whose values are given: by 0.51 eV in HSE06 (net spin 2 μB), 0.61 eV in DD-r²SCAN (net spin 2 μB), 0.73 eV in HISS (net spin 2 μB) and 0.31 eV in r²SCAN (net spin 2 μB).", "La_Hf–Y_Hf(-1) is never the lowest charge (a negative U), by at least 0.24 eV: 0 and -2 are equal at 1.17 eV from the valence band's edge.", "In HISS the carrier changes its orbital on the defect between the minima. The curves keep to one orbital, so barriers beyond that change are less sure.", "In r²SCAN the relaxation energy of La_Hf–Y_Hf(0) is from a calculated point that the curves leave out, where the carrier has partly spread. The extended curve passes above it, at 1.24 eV, since the spreading lowers that point and the extension can overshoot."]}, "run_times": ["HSE06 relaxation and search for lower electronic states in our DFT code, 3 runs (144 atoms): 28 to 44 s each on one H100.", "HSE06 in our DFT code: both charges' relaxations, the points of both curves, and the searches for lower electronic states (144 atoms): 257 s on one H100.", "HSE06 relaxation of the perfect supercell, and band edges in the primitive cell, in our DFT code (144 atoms): 24 s on one H200.", "HSE06 electron–phonon couplings with the band edges in our DFT code (144 atoms): 61 s on one H100.", "DD-r²SCAN in our DFT code: both charges' relaxations, the points of both curves, and the searches for lower electronic states (144 atoms): 417 s on one H100.", "DD-r²SCAN relaxation of the perfect supercell, and band edges in the primitive cell, in our DFT code (144 atoms): 24 s on one H200.", "HISS in our DFT code: both charges' relaxations, the points of both curves, and the searches for lower electronic states (144 atoms): 351 s on one H100.", "HISS relaxation of the perfect supercell, and band edges in the primitive cell, in our DFT code (144 atoms): 34 s on one H200.", "r²SCAN in our DFT code: both charges' relaxations, the points of both curves, and the searches for lower electronic states (144 atoms): 1,635 s on 32 vCPUs (Intel Xeon Platinum 8375C).", "r²SCAN relaxation of the perfect supercell, and band edges in the primitive cell, in our DFT code (144 atoms): 17 s on 32 vCPUs (AMD EPYC)."]}